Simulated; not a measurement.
{"formula": "Hf4Co3Cu", "space_group": "Pmm2", "property": "electric field gradients and quadrupole couplings", "method": {"name": "r²SCAN", "program": "dft", "known_error": "In our tests on 74 crystals, none a known magnet or with a U, 83 quadrupole couplings lay typically 10% from the measured ones, but small ones can be far off, and in four salts with nearly degenerate d orbitals Fe's Mössbauer splittings were mostly 1.6 to 3 times too large."}, "notes": ["The gradients are for atoms at rest. Vzz is the tensor's principal value of largest size. A coupling is the size of eQVzz/h, for the isotope's tabulated quadrupole moment Q (Stone, IAEA, INDC(NDS)-0833, 2021). A site's number counts its element's sites in the structure's order.", "Spin–orbit coupling is left out, which can move the gradients at and beside Hf. In our tests it moved some heavy elements' by next to nothing, and Bi's in Bi₂Se₃ by over half.", "The gradients are those of the magnetic state, whose order, uneven filling of the orbitals or slight distortion can give a site a gradient or an asymmetry that the structure's symmetry forbids. Where it makes a site's atoms differ, the largest is given. An NQR line leaves out the hyperfine field of that order, which would split it.", "The remaining notes are on the crystal's structure and ground state.", "r²SCAN puts the magnetic metals Cr, Fe and Co too low in energy beside many of their compounds, so one that has been made can seem unstable, most of all where that element is among its competing phases.", "r²SCAN can give a metal moments that are too large, or that the real one lacks, and can choose the wrong order."], "caution": "Some of these results are doubtful; see the notes after them.", "structure": {"cell": {"a": 3.171, "b": 4.181, "c": 9.679}, "sites": [["Hf", "1a", 0, 0, 0], ["Hf", "1b", 0, 0.5, 0.294], ["Hf", "1c", 0.5, 0, 0.5052], ["Hf", "1d", 0.5, 0.5, 0.7771], ["Co", "1a", 0, 0, 0.7332], ["Co", "1b", 0, 0.5, 0.5581], ["Co", "1c", 0.5, 0, 0.2238], ["Cu", "1d", 0.5, 0.5, 0.0651]], "relaxed_in": "r²SCAN", "starting_structure": "a calculated one from the Alexandria database"}, "values": {"sites": {"Hf1": {"Vzz_1e21_V_per_m2": -8.81, "asymmetry": 0.25, "isotope": "177Hf", "quadrupole_coupling_size_MHz": 718, "highest_NQR_line_MHz": 153}, "Hf2": {"Vzz_1e21_V_per_m2": -3.85, "asymmetry": 0.52, "isotope": "177Hf", "quadrupole_coupling_size_MHz": 313, "highest_NQR_line_MHz": 65.3}, "Hf3": {"Vzz_1e21_V_per_m2": -1.63, "asymmetry": 0.23, "isotope": "177Hf", "quadrupole_coupling_size_MHz": 133, "highest_NQR_line_MHz": 28.3}, "Hf4": {"Vzz_1e21_V_per_m2": 2.49, "asymmetry": 0.8, "isotope": "177Hf", "quadrupole_coupling_size_MHz": 203, "highest_NQR_line_MHz": 40.4}, "Co1": {"Vzz_1e21_V_per_m2": 4.52, "asymmetry": 0.42, "isotope": "59Co", "quadrupole_coupling_size_MHz": 45.9, "highest_NQR_line_MHz": 9.66}, "Co2": {"Vzz_1e21_V_per_m2": 4.88, "asymmetry": 0.48, "isotope": "59Co", "quadrupole_coupling_size_MHz": 49.6, "highest_NQR_line_MHz": 10.4}, "Co3": {"Vzz_1e21_V_per_m2": 4.59, "asymmetry": 0.4, "isotope": "59Co", "quadrupole_coupling_size_MHz": 46.6, "highest_NQR_line_MHz": 9.83}, "Cu": {"Vzz_1e21_V_per_m2": 5.61, "asymmetry": 0.45, "Vzz_axis": "along a", "isotope": "63Cu", "quadrupole_coupling_size_MHz": 29.8, "highest_NQR_line_MHz": 15.4}}}, "ground_state": {"method": "r²SCAN", "program": "dft", "energy_above_hull_meV_per_atom": 97, "magnetic_order": "antiferromagnetic"}, "notes_on_the_results": {"notes": ["By Löwdin's projections, Cu's d orbitals hold 9.61 electrons, and dxy + dx²−y² − (dxz + dyz)/2 − dz² is −0.02, with z along the axis of Vzz. These counts move charge from anions to cations, so they compare only between sites with like neighbours, and to about 0.03 electron. A positive imbalance makes Vzz more positive, but uneven p orbitals, which aren't counted, often outweigh it.", "At Hf1, Hf2, Hf3, Hf4, Co1, Co2 and Co3, a coarser mesh of k-points may change the gradient by up to a quarter, or by 0.04 × 10²¹ V/m² where it is small.", "Where the asymmetry is near 1, Vzz's sign and axis say little."]}, "run_times": {"this_property": ["r²SCAN single point with electric field gradients, 2 runs (16 atoms, spin-polarised): 2.4 min (336 k-points) and 3.0 min (780 k-points) on 16 vCPUs (AMD EPYC).", "r²SCAN single point (16 atoms, 352 k-points, spin-polarised): 2.8 min on 16 vCPUs (AMD EPYC).", "Together these used 2.2 vCPU-hours."]}}